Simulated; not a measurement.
{"formula": "LaCuSi", "space_group": "P6_3/mmc", "property": "electron–phonon coupling and superconductivity", "method": {"name": "Harmonic phonons and their coupling to the electrons by linear response in r²SCAN, without spin–orbit coupling, and then the isotropic Eliashberg equations, with an assumed μ* of 0.13, the conventional value (arXiv:cond-mat/9604124), which we take at the phonons' root mean square energy", "program": "our DFT code", "known_error": "In our tests on 39 superconductors it gave 0.3 to 5.5 times the measured transition temperature, and typically 1.3 times, on 20 its λ was typically 1.5 times the value inferred from experiment, and a few metals that hardly superconduct, or don't, got transitions of up to 12 K."}, "notes": ["The mesh of phonons stands for a supercell 13 Å wide. The electrons' smearing of 0.4 eV, with which the phonons were calculated, can hide a weak charge-density wave. For the sums over the Fermi surface, the phonons and their coupling were interpolated onto a much denser mesh.", "A transition temperature of zero means that none was found down to 0.1 K."], "values": {"electron_phonon_coupling_lambda": 0.23, "lambda_by_the_element_that_moves": {"La": 0.09, "Cu": 0.06, "Si": 0.08}, "three_lowest_branches_share_of_lambda_percent": 26, "most_strongly_coupled_share_of_the_zone_that_gives_half_of_lambda_percent": 17, "superconducting_temperature_K": 0.0, "superconducting_temperature_at_other_mu_star_K": {"0.10": 0, "0.16": 0}, "superconducting_temperature_anisotropic_K": 0.0, "sommerfeld_coefficient_with_phonon_enhancement_mJ_per_K2_per_mol_of_formula_units": 2.5, "states_of_both_spins_at_fermi_level_per_eV_per_atom": 0.28, "plasma_energy_eV": 2.4, "root_mean_square_fermi_speed_1e6_m_per_s": 0.4, "coupling_weighted_logarithmic_mean_phonon_energy_meV": 14, "coupling_weighted_root_mean_square_phonon_energy_meV": 19, "lambda_times_mean_square_phonon_energy_meV2": 85, "phonon_energy_below_which_half_of_lambda_lies_meV": 15, "highest_phonon_energy_meV": 39}, "structure": {"cell": {"a": 4.215, "c": 8.391}, "sites": [["La", "2a", 0, 0, 0], ["Cu", "2c", "1/3", "2/3", 0.25], ["Si", "2d", "1/3", "2/3", 0.75]], "relaxed_in": "r²SCAN", "starting_structure": "a measured one from the Crystallography Open Database"}, "ground_state": {"method": "r²SCAN", "program": "our DFT code", "energy_above_hull_meV_per_atom": 0, "magnetic_order": "none"}, "notes_on_the_results": {"notes": ["With an eighth of the points on the mesh for the Fermi surface, λ comes out 2% higher. The full mesh's density of states is within 3% of the converged one. The phonons' own mesh wasn't refined. At q = (0.5, 0, 0) and q = (0.5, 0, 0.5) in the reciprocal axes of the cell that is given, where a distortion would double the primitive cell, the phonons are merely interpolated, so an instability there could be missed.", "The remaining notes are on the crystal's structure and ground state.", "An estimate puts this formula's other structure higher. It rests on a stored DFT result in VASP's r²SCAN, shifted by a fit to the scale of our DFT code's r²SCAN. Only the shift depends on a structure that a learned potential relaxed."]}, "run_times": {"this_property": ["Our DFT code, r²SCAN single point, 2 runs (6 atoms): 6 s (108 k-points) and 9 s (864 k-points) on 4 vCPUs (AMD EPYC).", "Our DFT code, r²SCAN relaxation (6 atoms, 405 k-points, 2 steps): 9 s on 4 vCPUs (AMD EPYC).", "Our DFT code, r²SCAN DFPT electron–phonon coupling with its ground state, Boltzmann resistivity and Eliashberg equations (6 atoms, 486 k-points, 18-point q-mesh, 9,216-point fine k- and q-mesh): 31 min on 60 vCPUs (Intel Xeon).", "Together these used 31 vCPU-hours."]}}